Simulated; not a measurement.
{"formula": "Zr2Fe2Co15", "space_group": "R-3m", "property": "relaxed structure and formation energy", "method": {"name": "r²SCAN", "program": "dft", "known_error": "On magnetic metals in our tests, it missed measured formation enthalpies by 0.08 eV per atom and volumes by 2% on average. Its competing phases and elements may have used any of our builds. Put on one zero, their energies agreed within 0.13 meV per atom in nine of ten, but about one magnetic run in fifty ended in another state."}, "notes": ["A learned potential took the relaxation's first steps, and DFT finished it. No distortion of lower symmetry was looked for, except any that an order of spins or orbitals brings, so the crystal may be unstable against one.", "The hull is built from a list of measured and predicted phases of these elements, in the same method. Most of those were relaxed by a learned potential and then loosely by DFT, which in a few left the potential's cell as it was.", "In our tests the cohesive energies of 22 transition metals missed by 0.4 eV per atom on average, and a compound carries its elements' errors in proportion.", "The states at the Fermi level are averaged over about 0.1 eV.", "A label such as Co1 counts that element's sites, in the structure's order.", "The formation energy is relative to ω-Zr (lower in r²SCAN than its usual form), ferromagnetic bcc Fe and ferromagnetic fcc Co (lower in r²SCAN than its usual form).", "Our list of phases has no other structure of this formula, so none was compared.", "r²SCAN puts the magnetic metals Cr, Fe and Co too low in energy beside many of their compounds, so one that has been made can seem unstable, most of all where that element is among its competing phases. In our tests, the formation energies of CoSb, Co₂P, Zr₂Co, HfCo₂, FeGe, FeSi and Cr₃Si lay about 0.1 to 0.2 eV per atom above measured ones, but those of Pt's alloys with Cr or Fe (CrPt₃, FePt, FePt₃ and Fe₃Pt) lay about as far below.", "r²SCAN can give a metal moments that are too large, or that the real one lacks, and can choose the wrong order."], "structure": {"cell": {"a": 8.172, "c": 11.972}, "sites": [["Zr", "6c", 0, 0, 0.3471], ["Fe", "6c", 0, 0, 0.0998], ["Co", "9d", 0.5, 0, 0.5], ["Co", "18f", 0.2917, 0, 0], ["Co", "18h", 0.1635, 0.8365, 0.4827]], "relaxed_in": "r²SCAN", "before_relaxation": {"source": "a calculated one from the Alexandria database", "space_group": "R-3m", "cell": {"a": 8.193, "c": 11.971}, "sites": [["Zr", "6c", 0, 0, 0.3445], ["Fe", "6c", 0, 0, 0.0997], ["Co", "9d", 0.5, 0, 0.5], ["Co", "18f", 0.2938, 0, 0], ["Co", "18h", 0.1647, 0.8353, 0.4835]]}}, "values": {"formation_energy_eV_per_atom": -0.091, "energy_above_hull_meV_per_atom": 55, "cohesive_energy_eV_per_atom": 4.91, "band_gap_eV": 0.0, "states_at_fermi_level_per_eV_per_atom": 0.76, "unenhanced_sommerfeld_coefficient_mJ_per_K2_per_mol_of_atoms": 1.79, "density_g_per_cm3": 8.48, "volume_Å3_per_atom": 12.15, "magnetic_order": "ferromagnetic", "kind_of_order_is_decided_in_this_method": true, "net_moment_μB_per_formula_unit": 29.17, "dimensions_of_bonding": 3, "is_polar": false, "nearest_neighbours_Å": {"Co–Co": 2.34, "Fe–Fe": 2.39, "Zr–Co": 2.83}, "neighbours": {"Zr": "18 Co at 2.83 to 3.20 Å, 1 Fe at 2.96 Å and 1 Zr at 3.66 Å", "Fe": "1 Fe at 2.39 Å, 12 Co (3 at 2.49, 3 at 2.61 and 6 at 2.67 Å) and 1 Zr at 2.96 Å", "Co1": "8 Co (4 at 2.34 and 4 at 2.39 Å), 2 Fe at 2.49 Å and 2 Zr at 3.20 Å [icosahedron]", "Co2": "8 Co at 2.34 to 2.53 Å, 2 Fe at 2.67 Å and 2 Zr at 2.91 Å [distorted icosahedron]", "Co3": "8 Co at 2.35 to 2.53 Å, 1 Fe at 2.61 Å and 3 Zr (1 at 2.83, 1 at 3.08 and 1 at 3.10 Å) [distorted icosahedron]"}, "lowest_mixture_of_other_formulas": [{"formula": "Zr6Co23", "space_group": "Fm-3m", "share_of_atoms": 0.509, "formation_energy_eV_per_atom": -0.195, "structure_is_from": "the Materials Project"}, {"formula": "Fe3Co4", "space_group": "I4/mmm", "share_of_atoms": 0.246, "formation_energy_eV_per_atom": -0.189, "structure_is_from": "Alexandria"}, {"formula": "Co", "share_of_atoms": 0.246}], "energy_above_that_mixture_meV_per_atom": 55}, "notes_on_the_results": {"notes": ["The relaxed crystal is itself among the listed phases, one from Alexandria."]}, "run_times": {"relaxation_and_ground_state": ["The learned potential PET-OMat, first guess at the structure, which DFT may not use (19 atoms): 9 s on 4 vCPUs (AMD EPYC).", "r²SCAN single point (19 atoms, 50 k-points, spin-polarised): 37 s on 4 vCPUs (Intel Xeon 6975P-C).", "r²SCAN single point (19 atoms, 175 k-points, spin-polarised, light settings): 20 s on 16 vCPUs (AMD EPYC).", "r²SCAN relaxation (19 atoms, 175 k-points, spin-polarised, 7 steps): 3.1 min on 4 vCPUs (Intel Xeon Platinum 8259CL).", "r²SCAN single point (19 atoms, 175 k-points, light settings): 30 s on 4 vCPUs (Intel Xeon).", "r²SCAN single point, 15 runs (spin-polarised): from 9 s to 3.4 min (both of those: 19 atoms, 175 k-points, light settings) on 16 vCPUs, summing to 7.8 min.", "r²SCAN single point (19 atoms, 500 k-points, spin-polarised): 81 s on 4 vCPUs (Intel Xeon Platinum 8488C).", "r²SCAN relaxation, 2 runs (19 atoms, 175 k-points, spin-polarised): 36 s (6 steps) and 50 s (7 steps) on 16 vCPUs.", "r²SCAN single point with band energies (19 atoms, 500 k-points, bands at 110 k-points, spin-polarised): 51 s on 16 vCPUs (Intel Xeon).", "Together these used 3.2 vCPU-hours."]}}